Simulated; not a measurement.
{"formula": "Mn(SeO3)2", "space_group": "P2_1/c", "property": "surface energy and band edges", "of": {"face": "(0 0 1)", "terminations": ["1.5 O (out of 2 O), with Se at 0.34 Å beneath it as cut", "0.5 O (out of 2 O), with Se at 0.32 Å, O at 1.16 Å, O at 1.70 Å, Mn at 1.79 Å, O at 1.87 Å, O at 2.41 Å, Se at 3.25 Å, 2 O at 3.61 Å and Se at 3.96 Å beneath it as cut"]}, "method": {"name": "r²SCAN+U (U = 1.7 eV on Mn) on a slab", "program": "dft"}, "notes": ["The cut shares one plane's atoms unevenly between the two sides, and a face that ends in a whole plane can have very different values.", "The cut breaks 4.3 Se–O (1.72 Å) and 1.4 Mn–O (1.89 Å) bonds per nm², for the two new faces together.", "The slab's two sides differ, so its energy and stress are their means, and any pair of numbers is in the order of the terminations.", "With a U, the d or f electrons at a face may have several states, and no other was sought.", "The slab is bare and stoichiometric. A learned potential (PET-OMat) chose its cut.", "The remaining notes are on the crystal's structure and ground state.", "In our tests on oxides, the gap in r²SCAN with a U missed measured ones by 0.5 eV on average, and was about as often too wide as too narrow.", "r²SCAN+U can choose the wrong magnetic order, or give one to a crystal that really has none."], "caution": "Some of these results are doubtful; see the notes after them.", "structure": {"cell": {"a": 5.074, "b": 6.812, "c": 8.817, "beta": 124.28}, "sites": [["Mn", "2a", 0, 0, 0], ["Se", "4e", 0.3126, 0.1733, 0.7989], ["O", "4e", 0.1946, 0.0863, 0.2451], ["O", "4e", 0.2866, 0.7172, 0.5862], ["O", "4e", 0.2922, 0.1603, 0.9881]], "relaxed_in": "r²SCAN+U (U = 1.7 eV on Mn)", "starting_structure": "a calculated one from the Materials Project", "slab": {"atoms": 108, "thickness_A": 21.9, "surface_cell": {"a": 5.07, "b": 13.62, "gamma": 90.0}}}, "values": {"mean_surface_energy_J_per_m2": null, "ionisation_energy_eV": null, "electron_affinity_eV": null}, "ground_state": {"method": "r²SCAN+U", "program": "dft", "energy_above_hull_meV_per_atom": 0, "magnetic_order": "ferromagnetic"}, "notes_on_the_results": {"notes": ["As cut, the slab has an electric field inside, from a polar cut or from charge that passes between its sides, and it wasn't relaxed. Another termination of this face needn't have one. Such a field tilts a slab's levels, and makes its energy depend on its thickness. So its figures are unreliable, and none is given as a value."], "on_the_method": {"known_error": "None applies, since it gives no value."}}, "run_times": {"this_property": ["The learned potential PET-OMat, first guess at the structure, which DFT may not use (18 atoms): 11 s on 4 vCPUs (AMD EPYC).", "The learned potential PET-OMat, screening and relaxations of candidate slabs, 3 runs (at most 96 atoms): from 2.3 min (1 face) to 5.8 min (12 faces) on 16 vCPUs, summing to 12 min.", "r²SCAN+U relaxation in a fixed cell, 9 runs (spin-polarised, cell with vacuum): from 95 s (36 atoms, 12 k-points, 9 steps) to 6.9 min (54 atoms, 32 k-points, 10 steps) on 16 vCPUs (AMD EPYC), summing to 33 min.", "r²SCAN+U single point, 19 runs (spin-polarised): from 14 s (18 atoms, 120 k-points) to 7.7 min (90 atoms, 66 k-points, cell with vacuum) on 16 vCPUs (AMD EPYC), summing to 37 min.", "r²SCAN+U single point (18 atoms, 48 k-points, spin-polarised): 21 s on 4 vCPUs (AMD EPYC).", "r²SCAN+U single point (108 atoms, 44 k-points, spin-polarised, cell with vacuum): 17 min on 32 vCPUs (AMD EPYC).", "r²SCAN+U single point with band energies, 4 runs (spin-polarised, cell with vacuum): from 2.3 min (54 atoms, 12 k-points, bands at 29 k-points) to 8.9 min (90 atoms, 66 k-points, bands at 22 k-points) on 16 vCPUs (AMD EPYC), summing to 20 min.", "r²SCAN+U single point with band energies (18 atoms, 36 k-points, bands at 1 k-point, spin-polarised): 19 s on 4 vCPUs (AMD EPYC).", "HSE06 single point with band energies (18 atoms, 36 k-points, bands at 5 k-points, spin-polarised): 58 s on 16 vCPUs (AMD EPYC).", "HSE06 single point, unfinished (54 atoms, 12 k-points, spin-polarised, cell with vacuum): 6.7 h on 16 vCPUs (AMD EPYC).", "HSE06 single point, 2 runs (36 atoms, spin-polarised, cell with vacuum): 14 min (6 k-points) and 35 min (12 k-points) on 16 vCPUs (AMD EPYC).", "HSE06 single point (72 atoms, 6 k-points, spin-polarised, cell with vacuum): 99 min on 32 vCPUs (AMD EPYC).", "Together these used 209 vCPU-hours.", "These runs were for 5 cuts of its faces together."]}}